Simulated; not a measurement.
{"formula": "YCuO2", "space_group": "P6_3/mmc", "property": "effective masses", "method": {"name": "r²SCAN without spin–orbit coupling or phonons, as the bare bands' conductivity masses, averaged over each edge's carriers at 300 K", "program": "The DFT code and BoltzTraP2 26.3.1"}, "notes": ["A carrier's mass is the harmonic mean over directions.", "The distance to the next band is the least at one k-point, among the states within 0.1 eV of the edge.", "The remaining notes are on the crystal's structure and ground state.", "r²SCAN binds monovalent Cu in oxides too weakly against divalent Cu and the metal, by about 0.1 eV for each Cu atom in our test against measurement. So it makes Cu₂O unstable against CuO and Cu, though the real one is stable.", "r²SCAN puts Cu's and Ag's filled d levels too high, so such a compound's gap is typically 0.8 to 1.5 eV too narrow, and can close."], "caution": "Some of these results are doubtful; see the notes after them.", "values": {"electron_mass_mₑ": 0.83, "electron_masses_by_direction_mₑ": {"in the ab plane": 0.78, "along c": 0.94}, "electron_density_of_states_mass_mₑ": 1.9, "effective_density_of_conduction_states_at_300_K_per_cm3": 6.3e+19, "conduction_bottom_at": "M", "distance_to_the_next_conduction_band_eV": 0.48, "hole_mass_mₑ": 3.5, "hole_masses_by_direction_mₑ": {"in the ab plane": 2.6, "along c": 12}, "hole_density_of_states_mass_mₑ": 13, "effective_density_of_valence_states_at_300_K_per_cm3": 1.1e+21, "valence_top_at": "H", "distance_to_the_next_valence_band_eV": 0.0}, "structure": {"cell": {"a": 3.533, "c": 11.329}, "sites": [["Y", "2a", 0, 0, 0], ["Cu", "2c", "1/3", "2/3", 0.25], ["O", "4f", "1/3", "2/3", 0.0904]], "relaxed_in": "r²SCAN", "starting_structure": "a calculated one from the Materials Project"}, "ground_state": {"method": "r²SCAN", "program": "dft", "energy_above_hull_meV_per_atom": 20, "magnetic_order": "none"}, "notes_on_the_results": {"notes": ["Two bands meet at the valence top."], "on_the_method": {"known_error": "We have no test on bands as narrow as its holes', whose masses depend strongly on the functional, and whose real carriers often hop as small polarons, while in our tests the electrons' masses of 12 semiconductors were 8% off HSE06's."}}, "run_times": {"this_property": ["r²SCAN single point with band energies, 4 runs (8 atoms, 98 k-points): from 4 s (bands at 1 k-point) to 15 s (bands at 242 k-points) on 4 vCPUs (AMD EPYC), summing to 33 s.", "r²SCAN single point with band energies, 3 runs (8 atoms, 98 k-points): from 8 s to 15 s (both of those: bands at 320 k-points) on 16 vCPUs (Intel Xeon), summing to 33 s.", "BoltzTraP2, band interpolation and Boltzmann transport (8 atoms, 8 bands, 541 irreducible k-points): 49 s on 4 vCPUs (AMD EPYC).", "Together these used 14 vCPU-minutes."]}}